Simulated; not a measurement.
{"formula": "Cs2NiFeS4", "space_group": "Fddd", "property": "band gap", "method": {"name": "HSE06, without phonons or spin–orbit coupling", "program": "dft", "known_error": "In our tests on 44 magnetic insulators of 3d metals, HSE06 missed the measured gap, mostly an edge of absorption, by 0.7 eV on average, and was usually too wide."}, "notes": ["HSE06's band edges were sought on its k-mesh, at points where the ground state's bands lie at or near their edges, and where its own levels pointed to a narrower gap. So a place that symmetry doesn't fix is usually taken from those bands, and is only rough.", "HSE06 can open a false gap in a magnetic chalcogenide, pnictide or intermetallic compound of V, Cr, Fe, Co or Ni that is really a metal, or make a real gap far too wide: in one of our tests three times the measured one.", "Coordinates of k are in the reciprocal axes of the conventional cell.", "The remaining notes are on the crystal's structure and ground state.", "r²SCAN's large moments can open a gap in a chalcogenide or pnictide of Fe, Co or Ni that is really a metal, as FeSe is, though a real gap may also be over twice as wide.", "r²SCAN+rVV10 can choose the wrong magnetic order, or give one to a crystal that really has none."], "structure": {"origin_choice": 2, "cell": {"a": 5.516, "b": 13.582, "c": 24.091}, "sites": [["Cs", "16g", 0.125, 0.125, 0.3023], ["Ni", "8a", 0.125, 0.125, 0.125], ["Fe", "8b", 0.125, 0.125, 0.625], ["S", "32h", 0.1274, 0.2853, 0.8247]], "relaxed_in": "r²SCAN+rVV10", "starting_structure": "a calculated one from the Alexandria database"}, "values": {"band_gap_eV": 1.65, "gap_type": "direct", "valence_top_at": "near k = (0.45, 0, 0)", "conduction_bottom_at": "near k = (0.45, 0, 0)", "least_direct_gap_eV": 1.65}, "ground_state": {"method": "r²SCAN+rVV10", "program": "dft", "energy_above_hull_meV_per_atom": 48, "band_gap_eV": 0.66, "magnetic_order": "antiferromagnetic"}, "run_times": {"this_property": ["HSE06 single point with band energies (16 atoms, 24 k-points, bands at 1 k-point, spin-polarised): 78 s on 16 vCPUs (Intel Xeon)."]}}